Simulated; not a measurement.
{"formula": "La2MnIr4Ge3", "space_group": "P-4m2", "property": "Bader charges", "method": {"name": "r²SCAN, with Bader's analysis of the density", "program": "our DFT code", "known_error": "In our tests on over 100 crystals, our DFT code's and VASP's mean charges of an element differed by 0.01 e in the median, and by about 0.3 e at most, in perchlorates, where our DFT code's match a calculation with all the electrons."}, "notes": ["Sites are numbered by element in the order of the structure's list, and are given only where an element's atoms differ by 0.05 e or more.", "A Bader charge is not an oxidation state: in a salt it's usually smaller, and in an alloy it also counts how the atoms share the space.", "Our own script averages the atoms' charges, and gives any maximum of the density on a bond between two like atoms of a non-metal or metalloid to those atoms.", "Electrons between the atoms, as in an electride, count as an atom's unless the density has a maximum there.", "The values leave out spin–orbit coupling.", "The remaining notes are on the crystal's structure and ground state.", "r²SCAN can give a metal moments that are too large, or that the real one lacks, and can choose the wrong order."], "values": {"mean_charges_e": {"La": 1.63, "Mn": 0.74, "Ir": -1.16, "Ge": 0.22}, "charges_of_unlike_sites_e": {"Ir1": -0.86, "Ir2": -0.88, "Ir3": -1.45, "Ge1": 0.18, "Ge2": 0.24}, "mean_basin_volumes_Å3": {"La": 20.2, "Mn": 12.0, "Ir": 22.4, "Ge": 14.9}}, "structure": {"cell": {"a": 4.231, "c": 10.432}, "sites": [["La", "2g", 0, 0.5, 0.2502], ["Mn", "1a", 0, 0, 0], ["Ir", "1c", 0.5, 0.5, 0.5], ["Ir", "1d", 0, 0, 0.5], ["Ir", "2g", 0, 0.5, 0.8675], ["Ge", "1b", 0.5, 0.5, 0], ["Ge", "2g", 0, 0.5, 0.6279]], "relaxed_in": "r²SCAN", "starting_structure": "a calculated one from the Alexandria database"}, "ground_state": {"method": "r²SCAN", "program": "our DFT code", "energy_above_hull_meV_per_atom": 0, "magnetic_order": "antiferromagnetic"}, "run_times": {"this_property": ["Our DFT code, r²SCAN single point with Bader charges (20 atoms, 243 k-points, spin-polarised): 80 s on 16 vCPUs (AMD EPYC)."]}}